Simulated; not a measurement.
{"formula": "ZrPt5Ga", "space_group": "P4/mmm", "property": "relaxed structure and formation energy", "method": {"name": "r²SCAN", "program": "our DFT code", "known_error": "On alloys and other crystals with few anions or none in our tests, it missed measured formation enthalpies by 0.05 eV per atom and volumes by 1.5% on average. Its competing phases and elements may have used any of our builds. Put on one zero, their energies agreed within 0.13 meV per atom in nine of ten, but about one magnetic run in fifty ended in another state."}, "notes": ["A learned potential took the relaxation's first steps, and DFT finished it. No distortion of lower symmetry was looked for, except any that an order of spins or orbitals brings, so the crystal may be unstable against one.", "The values with spin–orbit coupling rest on a further run, with no atom moved. All the others leave it out. In our tests on six compounds, our DFT code and VASP differed by 0.01 eV per atom on average in the coupling's effect on the formation energy.", "The hull is built from a list of measured and predicted phases of these elements, in the same method. Most of those were relaxed by a learned potential and then loosely by DFT, which in a few left the potential's cell as it was.", "In our tests the cohesive energies of 22 transition metals missed by 0.4 eV per atom on average, and a compound carries its elements' errors in proportion.", "The states at the Fermi level are averaged over about 0.1 eV.", "A label such as Pt1 counts that element's sites, in the structure's order.", "The formation energy is relative to ω-Zr (lower in r²SCAN than its usual form), fcc Pt and α-Ga.", "Our list of phases has no other structure of this formula, so none was compared."], "values": {"formation_energy_eV_per_atom": -0.914, "energy_above_hull_meV_per_atom": 0, "cohesive_energy_eV_per_atom": 6.19, "band_gap_eV": 0.0, "states_at_fermi_level_per_eV_per_atom": 0.27, "unenhanced_sommerfeld_coefficient_mJ_per_K2_per_mol_of_atoms": 0.64, "density_g_per_cm3": 16.48, "volume_Å3_per_atom": 16.36, "magnetic_order": "none", "formation_energy_with_spin_orbit_eV_per_atom": -0.871, "band_gap_with_spin_orbit_eV": 0.0, "states_at_fermi_level_with_spin_orbit_per_eV_per_atom": 0.32, "dimensions_of_bonding": 3, "is_polar": false, "nearest_neighbours_Å": {"Pt–Ga": 2.54, "Zr–Pt": 2.83}, "neighbours": {"Zr": "12 Pt at 2.83 Å [cuboctahedron]", "Pt1": "4 Zr at 2.83 Å and 8 Pt at 2.83 Å [cuboctahedron]", "Pt2": "2 Ga at 2.54 Å (104° apart), 7 Pt (6 at 2.83 and 1 at 3.13 Å) and 2 Zr at 2.83 Å", "Ga": "8 Pt at 2.54 Å [cube]"}, "lowest_mixture_of_other_formulas": [{"formula": "ZrPt3", "space_group": "P6_3/mmc", "share_of_atoms": 0.571, "formation_energy_eV_per_atom": -1.119, "structure_is_from": "the Materials Project"}, {"formula": "Pt2Ga", "space_group": "Pnma", "share_of_atoms": 0.429, "formation_energy_eV_per_atom": -0.576, "structure_is_by_analogy": true}], "energy_above_that_mixture_meV_per_atom": -27}, "structure": {"cell": {"a": 4.005, "c": 7.139}, "sites": [["Zr", "1a", 0, 0, 0], ["Pt", "1c", 0.5, 0.5, 0], ["Pt", "4i", 0, 0.5, 0.2808], ["Ga", "1d", 0.5, 0.5, 0.5]], "relaxed_in": "r²SCAN", "before_relaxation": {"source": "a calculated one from the Alexandria database", "space_group": "P4/mmm", "cell": {"a": 4.042, "c": 7.199}, "sites": [["Zr", "1a", 0, 0, 0], ["Pt", "1c", 0.5, 0.5, 0], ["Pt", "4i", 0, 0.5, 0.2799], ["Ga", "1d", 0.5, 0.5, 0.5]]}}, "notes_on_the_results": {"notes": ["The relaxed crystal is itself among the listed phases, one from Alexandria.", "No lower state came from starting with parallel spins."]}, "run_times": {"relaxation_and_ground_state": ["The learned potential PET-MAD, first guess at the structure, which DFT may not use (7 atoms): 10 s on 4 vCPUs (AMD EPYC).", "Our DFT code, r²SCAN single point, 5 runs (7 atoms): from 6 s (72 k-points, spin-polarised) to 19 s (294 k-points, light settings) on 4 vCPUs, summing to 50 s.", "Our DFT code, r²SCAN relaxation (7 atoms, 384 k-points, 6 steps): 21 s on 4 vCPUs (AMD EPYC).", "Our DFT code, r²SCAN single point with band energies (7 atoms, 384 k-points, bands at 175 k-points): 51 s on 4 vCPUs (AMD EPYC 7571).", "Our DFT code, r²SCAN single point with density of states (7 atoms, 196 k-points, 1,568-point k-mesh for the density of states): 9 s on 4 vCPUs (Intel Xeon 6975P-C).", "Our DFT code, r²SCAN+SOC single point with density of states (7 atoms, 196 k-points, 1,568-point k-mesh for the density of states): 28 s on 16 vCPUs (AMD EPYC).", "Together these used 17 vCPU-minutes."]}}